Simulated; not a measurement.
{"material": "amorphous Hf₆₅Al₃₅ oxide", "family": "amorphous high-κ oxides", "design": {"base": "Hf", "second": "Al", "second_percent": 35, "third": null, "third_percent": 0, "fourth": null, "fourth_percent": 0, "nitrogen": 0}, "nominal_atomic_percent": {"Al": 12.39, "Hf": 23.01, "O": 64.6}, "method": "One cell of this glass, which learned potentials quenched from the melt and DFT then relaxed. One cell's values scatter about the glass's. Springs kept the hot anions from pairing. So fast a quench leaves more disorder than a real glass has, and the composition may really crystallise or unmix. VASP then calculated the cells in r²SCAN+rVV10 at one k-point, without spin. A cell counts as relaxed if no force is over 0.15 eV/Å. A learned potential proposes how the ions follow a strain or a field, and directions in which it slides are pinned. That can leave one cell's modulus a fifth too high. The moduli are Voigt's averages, an upper bound. Neighbours are counted within 1.32 times the cation's usual distance to its three nearest anions, and their means are over the cations. The mean bond length averages each kind of bond's median. The formation energy is from the elements' crystals and molecules, whose runs had their own cutoff and k-meshes, with no correction. The electrons' responses are plain r²SCAN's. The spectrum is of independent electrons on a finer mesh, with the empty bands raised by HSE06's shift. Tauc's line is fitted where α is 30,000 to 200,000 per cm, and no gap is given where it ends well below the cells' lowest transitions. The index is at 633 nm, from ε∞ in a finite field, with that spectrum's dispersion.", "check_against_measurements": {"summary": "Against measurements on dense films and bulk glasses of oxides and oxynitrides, this method's mean error, and its root-mean-square error in a change, were: density 1% low and 5% (45 cases); Young's modulus 18% low and 21% (29 cases); index 1% high and 3% (34 cases); dielectric constant κ 3% low and 37% (76 cases); Tauc gap 13% low and 23% (31 cases, and 1 with no value). Over amorphous materials of all sorts, they were 1% high and 2% for 50 bond lengths, and 1% high and 13% for 53 coordination numbers. No formation energy or thermal conductivity was compared.", "properties": {"density": {"bar": "met", "least_change_taken_as_resolved": "12%"}, "Young's modulus": {"bar": "missed, with an error in a change of 21% (23% among films), against a bar of 11% and 64% for predicting no change", "least_change_taken_as_resolved": "26%"}, "refractive index": {"bar": "missed, with an error in a change of 4.1% among films, against a bar of 3.5% and 19% for predicting no change", "least_change_taken_as_resolved": "7%"}, "dielectric constant κ": {"bar": "missed, with an error in a change of 37% (45% among films), against a bar of 15% and 90% for predicting no change", "least_change_taken_as_resolved": "57%"}, "Tauc gap": {"bar": "missed, with an error in a change of 23%, against a bar of 9% and 39% for predicting no change", "least_change_taken_as_resolved": "26%"}, "mean bond length": {"bar": "missed, with an error in a change of 2.7% among films, against a bar of 2% and 22% for predicting no change", "least_change_taken_as_resolved": "4%"}, "mean coordination number": {"bar": "missed, with an error in a change of 13% (15% among films), against a bar of 10% and 69% for predicting no change", "least_change_taken_as_resolved": "17%"}}}, "atoms_in_the_cell": {"Al": 12, "Hf": 23, "O": 64}, "density_g_per_cm3": 7.709, "youngs_modulus_gpa": 146.721, "mean_coordination": 5.857, "mean_bond_length_angstrom": 2.037, "formation_energy_ev_per_atom": -3.559, "static_dielectric_constant": 16.476, "refractive_index": 1.975, "tauc_gap_ev": 5.757, "bulk_modulus_gpa": 110.802, "shear_modulus_gpa": 57.344, "electronic_dielectric_constant": 3.802, "hse06_gap_between_levels_at_gamma_ev": 5.374, "failures": [], "structure_from_the_learned_potential": {"cubic_cell_side_angstrom": 10.576, "positions_angstrom": {"Al": [[1.815, 10.161, 8.189], [5.958, 8.235, 2.192], [10.408, 1.749, 6.841], [2.377, 5.485, 4.139], [4.372, 7.666, 8.942], [2.868, 1.326, 5.422], [5.951, 2.726, 9.656], [9.771, 9.387, 6.516], [3.545, 1.707, 8.038], [4.592, 6.16, 6.144], [10.524, 0.115, 1.662], [6.819, 5.327, 8.112]], "Hf": [[7.847, 0.441, 0.636], [0.824, 1.937, 10.003], [4.574, 9.177, 5.622], [5.84, 2.988, 6.235], [1.35, 8.403, 0.232], [4.336, 10.516, 0.126], [10.043, 5.683, 9.461], [3.588, 2.698, 1.861], [8.784, 4.38, 6.079], [3.102, 5.918, 1.364], [5.717, 4.684, 3.354], [8.759, 3.561, 1.047], [5.882, 0.657, 3.388], [0.718, 7.976, 3.848], [6.889, 8.966, 8.276], [8.605, 0.927, 4.382], [8.776, 7.562, 1.292], [1.788, 3.945, 6.951], [6.09, 5.804, 0.431], [2.972, 10.014, 3.036], [0.664, 2.788, 3.707], [7.795, 7.839, 4.948], [1.842, 7.201, 7.165]], "O": [[6.918, 4.305, 4.842], [1.236, 1.932, 5.821], [3.904, 7.739, 7.097], [2.413, 4.297, 2.649], [4.218, 6.543, 10.271], [6.186, 10.038, 1.419], [3.63, 2.715, 6.343], [6.158, 7.005, 8.569], [1.351, 4.28, 4.953], [2.372, 8.433, 9.01], [7.287, 9.915, 4.273], [8.588, 5.599, 8.059], [7.62, 1.464, 2.566], [3.049, 5.504, 6.935], [2.347, 6.887, 2.958], [10.033, 3.728, 2.472], [9.753, 8.863, 4.817], [0.819, 5.74, 7.964], [7.464, 7.594, 2.983], [10.316, 0.932, 3.267], [1.097, 9.403, 2.367], [4.335, 0.477, 4.779], [5.584, 4.991, 6.92], [6.805, 7.68, 0.602], [1.415, 6.755, 5.291], [7.441, 2.308, 10.47], [9.085, 9.6, 1.495], [8.349, 8.488, 6.968], [4.203, 0.725, 2.087], [5.11, 6.567, 2.195], [7.795, 10.221, 9.427], [10.284, 3.762, 10.137], [10.326, 3.477, 7.266], [9.451, 2.781, 4.94], [2.372, 1.495, 3.623], [4.736, 1.988, 0.128], [1.537, 6.336, 0.234], [5.074, 9.218, 9.39], [3.229, 9.092, 1.079], [5.814, 7.444, 5.453], [4.126, 5.439, 4.561], [8.811, 6.19, 5.29], [9.322, 0.488, 6.302], [2.262, 2.894, 8.632], [6.216, 4.456, 9.522], [3.003, 0.238, 6.943], [0.766, 10.329, 0.029], [8.536, 5.624, 0.333], [5.03, 2.807, 3.386], [0.492, 0.871, 8.255], [2.929, 0.542, 9.359], [9.71, 1.508, 0.718], [6.772, 1.647, 5.101], [5.295, 2.091, 8.136], [5.869, 9.858, 6.886], [10.189, 7.06, 2.536], [4.882, 9.102, 3.423], [7.008, 4.493, 1.834], [2.492, 9.13, 4.753], [1.86, 2.062, 1.079], [4.482, 4.397, 1.171], [10.045, 7.679, 10.177], [0.742, 8.997, 7.208], [7.473, 3.452, 7.282]]}}, "structure_relaxed_by_dft": {"cubic_cell_side_angstrom": 10.551, "positions_angstrom": {"Al": [[1.803, 10.133, 8.19], [5.937, 8.217, 2.183], [10.37, 1.756, 6.822], [2.349, 5.489, 4.136], [4.331, 7.648, 8.92], [2.863, 1.317, 5.417], [5.947, 2.696, 9.628], [9.733, 9.368, 6.52], [3.54, 1.698, 8.027], [4.579, 6.14, 6.126], [10.52, 0.129, 1.647], [6.82, 5.259, 8.078]], "Hf": [[7.846, 0.437, 0.64], [0.83, 1.938, 9.975], [4.568, 9.156, 5.613], [5.821, 2.973, 6.212], [1.326, 8.374, 0.253], [4.34, 10.482, 0.135], [10.031, 5.67, 9.442], [3.584, 2.685, 1.873], [8.773, 4.384, 6.044], [3.072, 5.891, 1.358], [5.713, 4.702, 3.336], [8.727, 3.557, 1.039], [5.882, 0.669, 3.387], [0.7, 7.979, 3.846], [6.871, 8.913, 8.282], [8.611, 0.915, 4.37], [8.744, 7.542, 1.278], [1.775, 3.941, 6.951], [6.048, 5.804, 0.385], [2.974, 9.99, 3.03], [0.678, 2.794, 3.694], [7.768, 7.836, 4.935], [1.841, 7.192, 7.154]], "O": [[6.917, 4.308, 4.821], [1.233, 1.928, 5.805], [3.903, 7.723, 7.078], [2.377, 4.276, 2.662], [4.17, 6.52, 10.24], [6.178, 10.013, 1.417], [3.626, 2.71, 6.331], [6.139, 6.942, 8.585], [1.317, 4.297, 4.963], [2.374, 8.403, 8.996], [7.256, 9.885, 4.271], [8.577, 5.589, 8.025], [7.618, 1.467, 2.553], [3.044, 5.501, 6.924], [2.319, 6.881, 2.934], [9.991, 3.722, 2.472], [9.717, 8.893, 4.801], [0.818, 5.718, 7.93], [7.442, 7.564, 2.97], [10.32, 0.936, 3.25], [1.099, 9.388, 2.35], [4.331, 0.477, 4.772], [5.565, 4.964, 6.893], [6.784, 7.679, 0.586], [1.415, 6.757, 5.27], [7.441, 2.295, 10.433], [9.085, 9.578, 1.494], [8.319, 8.451, 6.953], [4.207, 0.722, 2.09], [5.088, 6.558, 2.172], [7.783, 10.184, 9.407], [10.271, 3.753, 10.12], [10.294, 3.472, 7.26], [9.443, 2.759, 4.94], [2.39, 1.511, 3.624], [4.734, 1.983, 0.138], [1.502, 6.296, 0.215], [5.061, 9.184, 9.371], [3.232, 9.063, 1.078], [5.799, 7.41, 5.434], [4.099, 5.436, 4.542], [8.818, 6.199, 5.249], [9.285, 0.49, 6.306], [2.277, 2.895, 8.632], [6.188, 4.418, 9.494], [2.994, 0.231, 6.936], [0.77, 10.291, 0.0], [8.519, 5.614, 0.324], [5.019, 2.82, 3.391], [0.5, 0.883, 8.232], [2.923, 0.539, 9.351], [9.695, 1.503, 0.708], [6.778, 1.656, 5.07], [5.293, 2.057, 8.114], [5.863, 9.82, 6.885], [10.171, 7.053, 2.516], [4.87, 9.077, 3.415], [6.979, 4.493, 1.806], [2.478, 9.116, 4.748], [1.852, 2.022, 1.1], [4.458, 4.39, 1.175], [10.012, 7.672, 10.139], [0.729, 8.976, 7.205], [7.455, 3.458, 7.266]]}}, "run_times": ["melt and quench on the learned potential PET-MAD-S 1.6 (with VASP's single points, to correct its pressure), 6 runs (96 to 99 atoms): 6,491 to 7,224 s each on 4 vCPUs (AMD EPYC).", "r²SCAN+rVV10 relaxation in VASP, 6 runs (96 to 99 atoms): 255 to 1,175 s each on 16 vCPUs (AMD EPYC, Intel Xeon).", "r²SCAN response to a field in VASP, 4 runs (96 to 99 atoms): 770 to 1,406 s each on 16 vCPUs (AMD EPYC, Intel Xeon).", "r²SCAN+rVV10 force constants in VASP, 4 runs (96 to 99 atoms): 452 to 2,033 s each on 16 vCPUs (AMD EPYC, Intel Xeon).", "r²SCAN+rVV10 elastic constants in VASP, 6 runs (96 to 99 atoms): 644 to 1,374 s each on 16 vCPUs (AMD EPYC, Intel Xeon).", "HSE06 levels in VASP, 4 runs (96 to 99 atoms): 115 to 217 s each on 16 vCPUs (AMD EPYC, Intel Xeon).", "r²SCAN optical spectrum in VASP, 4 runs (96 to 99 atoms): 685 to 769 s each on 16 vCPUs (AMD EPYC, Intel Xeon)."]}